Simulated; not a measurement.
{"formula": "Sr(N3)2", "space_group": "Fddd", "property": "elastic stiffness", "method": {"name": "r²SCAN, from the stresses under strains of about 1% with the atoms relaxed, at 0 K", "program": "dft", "known_error": "In our tests of r²SCAN on semiconductors and insulators without moments, the bulk modulus was typically 6% from the measured one (167 crystals), and the shear modulus 4%, mostly too high (57)."}, "notes": ["The constants are the independent ones, in Voigt's notation, with x along a and y in the plane of a and b.", "The first three moduli are a polycrystal's, as Hill's means of Reuss's and Voigt's bounds, and they give the sound speeds and the Debye temperature. The hydrostatic bulk modulus is a single crystal's, in the limit of zero pressure. The minimum conductivity is Cahill's estimate of what vibrations alone would carry in the same solid fully disordered, at high temperature, and isn't the crystal's.", "An elastically stable crystal can still have unstable vibrations.", "The remaining notes are on the crystal's structure and ground state.", "r²SCAN makes azides too stable beside N₂. So an azide can seem stable though the real one would release energy by giving off N₂.", "The gap in r²SCAN is typically 20 to 30% too narrow, by our tests."], "values": {"bulk_modulus_GPa": 42.4, "shear_modulus_GPa": 19.1, "young_modulus_GPa": 49.8, "poisson_ratio": 0.3, "elastically_stable": true, "elastic_constants_GPa": {"C11": 87.2, "C12": 46.2, "C13": 24.0, "C22": 82.3, "C23": 28.6, "C33": 45.3, "C44": 18.2, "C55": 13.1, "C66": 30.9}, "density_g_per_cm3": 2.73, "hydrostatic_bulk_modulus_GPa": 39.0, "bulk_modulus_bounds_GPa": [39.0, 45.8], "shear_modulus_bounds_GPa": [18.0, 20.2], "universal_anisotropy_index": 0.76, "bulk_over_shear_modulus": 2.22, "young_moduli_along_x_y_z_GPa": [59.5, 51.3, 34.3], "linear_compressibilities_along_x_y_z_per_TPa": [4.91, 3.37, 17.3], "longitudinal_sound_speed_km_per_s": 4.99, "transverse_sound_speed_km_per_s": 2.65, "mean_sound_speed_km_per_s": 2.96, "debye_temperature_K": 358, "minimum_lattice_thermal_conductivity_W_per_m_K": 0.94}, "measured": ["Measured: bulk modulus 49.1 GPa.", "Measured: bulk modulus 26 GPa.", "Measured: density 2.73 g/cm³."], "structure": {"origin_choice": 2, "cell": {"a": 6.108, "b": 11.575, "c": 11.811}, "sites": [["Sr", "8a", 0.125, 0.125, 0.125], ["N", "16g", 0.125, 0.125, 0.5002], ["N", "32h", 0.0201, 0.3089, 0.9985]], "relaxed_in": "r²SCAN", "starting_structure": "a measured one from the Crystallography Open Database"}, "ground_state": {"method": "r²SCAN", "program": "dft", "energy_above_hull_meV_per_atom": 60, "magnetic_order": "none"}, "run_times": {"this_property": ["r²SCAN relaxation in a fixed cell for the elastic constants, 7 runs (14 atoms, 96 k-points): from 4 s (2 steps) to 12 s (5 steps) on 16 vCPUs (AMD EPYC), summing to 56 s."]}}